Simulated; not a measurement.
{"formula": "LaMgZn2Ga2", "space_group": "P-3m1", "property": "Bader charges", "method": {"name": "r²SCAN, with Bader's analysis of the density", "program": "our DFT code", "known_error": "In our tests on over 100 crystals, our DFT code's and VASP's mean charges of an element differed by 0.01 e in the median, and by about 0.3 e at most, in perchlorates, where our DFT code's match a calculation with all the electrons."}, "notes": ["A Bader charge is not an oxidation state: in a salt it's usually smaller, and in an alloy it also counts how the atoms share the space.", "Our own script averages the atoms' charges, and gives any maximum of the density on a bond between two like atoms of a non-metal or metalloid to those atoms.", "Electrons between the atoms, as in an electride, count as an atom's unless the density has a maximum there."], "values": {"mean_charges_e": {"La": 1.39, "Mg": 1.57, "Zn": -0.6, "Ga": -0.88}, "mean_basin_volumes_Å3": {"La": 23.7, "Mg": 6.4, "Zn": 20.7, "Ga": 24.0}}, "structure": {"cell": {"a": 4.356, "c": 7.27}, "sites": [["La", "1a", 0, 0, 0], ["Mg", "1b", 0, 0, 0.5], ["Zn", "2d", "1/3", "2/3", 0.3016], ["Ga", "2d", "1/3", "2/3", 0.7246]], "relaxed_in": "r²SCAN", "starting_structure": "a calculated one from the Alexandria database"}, "ground_state": {"method": "r²SCAN", "program": "our DFT code", "energy_above_hull_meV_per_atom": 26, "magnetic_order": "none"}, "run_times": {"this_property": ["Our DFT code, r²SCAN single point with Bader charges (6 atoms, 972 k-points): 22 s on 4 vCPUs (AMD EPYC)."]}}